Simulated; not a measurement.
{"formula": "K17Fe5O16", "space_group": "Cm", "property": "magnetic ordering temperature, exchange couplings and magnons", "method": {"name": "r²SCAN linear response, with a classical Monte Carlo", "program": "The DFT code and UppASD 6.0.2", "known_error": "On insulators it came within a fifth of the measured ordering temperature for 10 of 16 in our first test, but within a quarter for only 3 of 11 in a second, where it gave 0.5 to 5 times the measured one."}, "notes": ["These values belong to the calculated collinear order, which may well not be the real one, and another order would have others.", "The spins are turned slightly, with all the electrons free to relax, and the energy is mapped on E = −Σ J e·e over pairs of unit vectors, so a positive J favours parallel spins.", "The response is on a k-mesh of 30 points, with 392 empty bands and a smearing of 0.05 eV.", "The response leaves out the U with which the crystal was relaxed.", "The model leaves out anisotropy, which can hold a collinear order against a small gain.", "The Curie–Weiss temperature is much rougher than an ordering temperature, and can have the wrong sign where couplings compete.", "A coupling's neighbours are the number of such pairs that an atom of its first site has, on average.", "With the same couplings, quantum spins S would have mean-field and Curie–Weiss temperatures (S + 1)/S times as large as these classical ones.", "For Cr, Mn, Fe and Ni, r²SCAN's couplings are about 1.1 to 1.7 times too strong (judging by Alaei et al., arXiv:2504.15764). Classical spins order too low, which partly hides that in the temperature.", "An element's sites are numbered as they come in the structure.", "The remaining notes are on the crystal's structure and ground state.", "In our tests on oxides, the gap in r²SCAN with a U missed measured ones by 0.5 eV on average, and was about as often too wide as too narrow.", "r²SCAN+U can choose the wrong magnetic order, or give one to a crystal that really has none."], "caution": "Some of these results are doubtful; see the notes after them.", "values": {"curie_temperature_K": null, "mean_field_temperature_K": null, "curie_weiss_temperature_K": -604, "model_keeps_the_order": false, "magnon_bandwidth_meV": null, "mean_spins_with_what_they_induce_μB": {"Fe1": 4.76, "Fe2": 4.77, "Fe3": 4.87}, "chief_couplings": [{"pair": "Fe2–Fe3", "distance_Å": 3.8, "neighbours": 1, "spins": "opposed", "J_meV": -95.1}, {"pair": "Fe1–Fe2", "distance_Å": 3.82, "neighbours": 2, "spins": "opposed", "J_meV": -100.6}, {"pair": "Fe1–Fe2", "distance_Å": 5.6, "neighbours": 2, "spins": "opposed", "J_meV": -0.24}, {"pair": "Fe3–Fe3", "distance_Å": 6.69, "neighbours": 2, "spins": "parallel", "J_meV": -0.16}, {"pair": "Fe3–Fe3", "distance_Å": 6.69, "neighbours": 2, "spins": "parallel", "J_meV": -0.06}, {"pair": "Fe3–Fe3", "distance_Å": 7.75, "neighbours": 2, "spins": "parallel", "J_meV": -0.14}]}, "structure": {"cell": {"a": 6.699, "b": 35.842, "c": 6.687, "beta": 119.23}, "sites": [["K", "2a", 0, 0, 0], ["K", "4b", -0.0013, 0.1683, 0.0214], ["K", "4b", 0.0394, 0.4533, 0.4156], ["K", "4b", 0.041, 0.3607, 0.4316], ["K", "4b", 0.0556, 0.2666, 0.4256], ["K", "4b", 0.4405, 0.2256, 0.873], ["K", "4b", 0.4521, 0.1376, 0.8875], ["K", "4b", 0.4548, 0.0459, 0.8734], ["K", "4b", 0.4949, 0.4158, 0.2922], ["Fe", "2a", 0.9972, 0, 0.4901], ["Fe", "4b", 0.4966, 0.4107, 0.8029], ["Fe", "4b", 0.4959, 0.3212, 0.4993], ["O", "2a", 0.2669, 0, 0.4728], ["O", "2a", 0.73, 0, 0.206], ["O", "4b", -0.0008, 0.1286, 0.6126], ["O", "4b", 0.2262, 0.3151, 0.2172], ["O", "4b", 0.2282, 0.4074, 0.8219], ["O", "4b", 0.2629, 0.0926, 0.0876], ["O", "4b", 0.2644, 0.1866, 0.4796], ["O", "4b", 0.497, 0.457, 0.6585], ["O", "4b", 0.4959, 0.2869, 0.7132]], "relaxed_in": "r²SCAN+U (U = 2.5 eV on Fe)", "starting_structure": "a calculated one from the Materials Project"}, "ground_state": {"method": "r²SCAN+U", "program": "dft", "energy_above_hull_meV_per_atom": 0, "magnetic_order": "ferrimagnetic", "kind_of_order_is_decided_in_this_method": false}, "notes_on_the_results": {"notes": ["In this calculation it is an insulator. The moments on O1 (0.22 μB), O2 (0.22 μB), O4 (0.21 μB), O5 (0.22 μB), O6 (0.22 μB), O7 (0.21 μB) and O9 (0.21 μB) count as induced, and not as spins.", "All of one atom's couplings add up to: Fe1 +201, Fe2 +196, Fe3 +94.2 meV. In such a sum each counts as positive where it favours this order. The model fades them out between 7 and 14 Å, and each sum is of the faded ones, though the chief couplings are given whole. In the model, parallel spins lie 157 meV per spin above this order, with the structure held.", "Cooled in UppASD, the model ends in a spiral or canted state, 0.73 meV per spin below this order. That gain is 0.9% of the cooled state's energy. In that state the Fe3–Fe3 pairs at 6.77 Å that are parallel in this order have a mean cosine of −1.00, and the Fe2–Fe2 pairs at 6.77 Å that are parallel in this order have a mean cosine of −1.00.", "In a classical Monte Carlo (UppASD) it is disordered even at a twenty-fifth of the 667 K of mean field, so no ordering temperature or magnons are given. Its couplings of over a twentieth of the strongest join the spins only into small groups. In a ferrimagnet the Curie–Weiss temperature describes only the susceptibility far above the transition, and says little about the transition itself.", "The remaining notes are on the crystal's structure and ground state.", "The magnetic order is undecided, since the lowest states are too close to rank with confidence."]}, "run_times": {"this_property": ["r²SCAN single point (38 atoms, 32 k-points, spin-polarised, light settings): 31 s on 16 vCPUs (AMD EPYC).", "r²SCAN single point with exchange couplings (38 atoms, 30 k-points, spin-polarised): 8.1 min on 32 vCPUs (AMD EPYC).", "UppASD, classical Heisenberg Monte Carlo temperature scan with the model's ground state (5 spins and 217 couplings per cell, supercells of some thousands of spins): 36 s on 16 vCPUs (AMD EPYC).", "Together these used 4.6 vCPU-hours."]}}